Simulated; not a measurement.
{"formula": "Tm4(Te4O10)(SO4)4", "space_group": "P-1", "property": "band gap", "method": {"name": "HSE06, without phonons or spin–orbit coupling, but for the values that name the coupling", "program": "our DFT code", "known_error": "In our tests on crystals other than halides to which it gave 4 to 6 eV, HSE06 missed 14 measured band gaps by 0.4 eV on average, nearly always too narrow, and 28 edges of absorption by as much, either way."}, "notes": ["HSE06's band edges were sought on its k-mesh, at points where the ground state's bands lie at or near their edges, and where its own levels pointed to a narrower gap. So a place that symmetry doesn't fix is usually taken from those bands, and is only rough.", "Real 4f levels can lie within the gap, and absorb light below it.", "Coordinates of k are in the reciprocal axes of the conventional cell.", "The remaining notes are on the crystal's structure and ground state.", "Tm is calculated as trivalent, with its 4f electrons held in the core, so their moment and levels are left out. Its PAW file is pslibrary's, regenerated with an added f projector that was set by agreement with VASP.", "Tm's empty 4f level may really lie below the conduction band, and narrow the gap.", "The ground state's values with spin–orbit coupling are our DFT code's without it, plus the changes that VASP finds in r²SCAN, since our DFT code can't add it with our PAW files that hold 4f electrons in the core."], "structure": {"cell": {"a": 5.354, "b": 8.223, "c": 13.249, "alpha": 88.67, "beta": 87.47, "gamma": 72.76}, "sites": [["Tm", "2i", 0.0958, 0.2303, 0.3793], ["Tm", "2i", 0.2339, 0.2257, 0.8737], ["Te", "2i", 0.4495, 0.573, 0.3641], ["Te", "2i", 0.4581, 0.4447, 0.1164], ["S", "2i", 0.1152, 0.0839, 0.1263], ["S", "2i", 0.2684, 0.0779, 0.6211], ["O", "2i", 0.0526, 0.1891, 0.2185], ["O", "2i", 0.1294, 0.5886, 0.1327], ["O", "2i", 0.1034, 0.9835, 0.8925], ["O", "2i", 0.1505, 0.1667, 0.7147], ["O", "2i", 0.1534, 0.1968, 0.0426], ["O", "2i", 0.1498, 0.9443, 0.5978], ["O", "2i", 0.2172, 0.2068, 0.5383], ["O", "2i", 0.2534, 0.5659, 0.5768], ["O", "2i", 0.3092, 0.4016, 0.332], ["O", "2i", 0.3583, 0.944, 0.1391], ["O", "2i", 0.3898, 0.406, 0.9619], ["O", "2i", 0.4086, 0.419, 0.7727], ["O", "2i", 0.4473, 0.9947, 0.3685]], "relaxed_in": "r²SCAN", "starting_structure": "a measured one from the Crystallography Open Database"}, "values": {"band_gap_eV": 5.19, "gap_type": "direct", "valence_top_at": "near k = (0.44, 0.29, −0.02)", "conduction_bottom_at": "near k = (0.44, 0.29, −0.02)", "least_direct_gap_eV": 5.19, "band_gap_with_spin_orbit_eV": 5.16, "least_direct_gap_with_spin_orbit_eV": 5.16}, "ground_state": {"method": "r²SCAN", "program": "our DFT code", "energy_above_hull_meV_per_atom": 0, "band_gap_eV": 4.28, "band_gap_with_spin_orbit_eV": 4.24, "magnetic_order_without_4f_moments": "none"}, "notes_on_the_results": {"notes": ["The gap with spin–orbit coupling is HSE06's, less the 0.03 eV that the coupling takes from the gap in VASP's r²SCAN on this structure. That is only an estimate. The least direct gap with it is estimated in the same way. The coupling can't be added in our DFT code, since our PAW files with 4f electrons in the core are only scalar-relativistic."]}, "run_times": {"this_property": ["Our DFT code, HSE06 single point with band energies (38 atoms, 16 k-points, bands at 7 k-points): 6.8 min on 32 vCPUs (AMD EPYC)."]}}